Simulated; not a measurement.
{"formula": "ScPoBr", "space_group": "Pmmn", "property": "relaxed structure and formation energy", "method": {"name": "r²SCAN+rVV10", "program": "our DFT code", "known_error": "On layered crystals in our tests, it missed measured formation enthalpies by 0.08 eV per atom and volumes by 1.9% on average."}, "notes": ["A learned potential took the relaxation's first steps, and DFT finished it. No distortion of lower symmetry was looked for, except any that an order of spins or orbitals brings, so the crystal may be unstable against one.", "The values with spin–orbit coupling rest on a further run, with no atom moved. All the others leave it out. In our tests on six compounds, our DFT code and VASP differed by 0.01 eV per atom on average in the coupling's effect on the formation energy.", "The hull is built from a list of measured and predicted phases of these elements, in the same method. Most of those were relaxed by a learned potential and then loosely by DFT, which in a few left the potential's cell as it was.", "In our tests the cohesive energies of 22 transition metals missed by 0.4 eV per atom on average, and a compound carries its elements' errors in proportion.", "Without spin–orbit coupling, which lowers free atoms of Tl, Pb, Bi and Po, the cohesive energy is too high.", "The density takes Po's mass number as 209.", "Our list of phases has no other structure of this formula, so none was compared.", "Nearly all the compounds of Po from which the hull is built are copies of like elements' compounds, so a missing competing phase is likelier than usual.", "Polonium has no stable isotope, so this crystal is radioactive.", "Its two gaps alone don't show whether spin–orbit coupling has inverted the bands.", "Without spin–orbit coupling, the gap in r²SCAN+rVV10 of a compound of Pb, Bi or Po can be far wider than the real one, as it is in PbTe and Bi₂Te₃.", "With spin–orbit coupling a gap in r²SCAN+rVV10 is usually too narrow, unless the bands are inverted, so it needn't be nearer the real one than the gap without."], "caution": "Some of these results are doubtful; see the notes after them.", "values": {"formation_energy_eV_per_atom": -1.455, "energy_above_hull_meV_per_atom": 32, "cohesive_energy_eV_per_atom": 4.17, "band_gap_eV": 0.38, "gap_is_direct": false, "least_direct_gap_eV": 0.58, "density_g_per_cm3": 5.84, "volume_Å3_per_atom": 31.67, "magnetic_order": "none", "formation_energy_with_spin_orbit_eV_per_atom": -1.39, "band_gap_with_spin_orbit_eV": 0.09, "least_direct_gap_with_spin_orbit_eV": 0.23, "dimensions_of_bonding": 2, "is_polar": false, "nearest_neighbours_Å": {"Sc–Br": 2.67, "Sc–Po": 2.99}, "neighbours": {"Sc": "2 Br at 2.67 Å (96° apart) and 4 Po at 2.99 Å", "Po": "4 Sc at 2.99 Å", "Br": "2 Sc at 2.67 Å (96° apart)"}, "shortest_distances_of_other_pairs_Å": {"Sc–Sc": 3.99, "Po–Po": 3.99}, "lowest_mixture_of_other_formulas": [{"formula": "Sc2Po3", "space_group": "P-1", "share_of_atoms": 0.556, "formation_energy_eV_per_atom": -1.115, "structure_is_by_analogy": true}, {"formula": "ScBr3", "space_group": "R-3", "share_of_atoms": 0.444, "formation_energy_eV_per_atom": -1.954, "structure_is_by_analogy": true}], "energy_above_that_mixture_meV_per_atom": 32}, "structure": {"origin_choice": 2, "cell": {"a": 3.989, "b": 5.972, "c": 7.976}, "sites": [["Sc", "2a", 0.25, 0.25, 0.1394], ["Po", "2b", 0.25, 0.75, 0.1406], ["Br", "2b", 0.25, 0.75, 0.6371]], "relaxed_in": "r²SCAN+rVV10", "before_relaxation": {"source": "a guess, made by putting other elements into another crystal's structure, with its cell estimated from like compounds, by learned potentials and a fit to DFT's volumes", "space_group": "Pmmn", "origin_choice": 2, "cell": {"a": 4.031, "b": 5.969, "c": 8.59}, "sites": [["Sc", "2a", 0.25, 0.25, 0.1346], ["Po", "2b", 0.25, 0.75, 0.1253], ["Br", "2b", 0.25, 0.75, 0.6619]]}}, "notes_on_the_results": {"notes": ["With a gap as narrow as this crystal's, r²SCAN+rVV10 can put the wrong valley lowest, as it does in Ge.", "The strongest bonds, judged by their lengths, form layers, and the shortest contact between those is Po–Br at 3.96 Å.", "The formation energy is relative to hcp Sc (ferromagnetic in r²SCAN+rVV10, unlike the real metal; the moments lower that metal by about 40 meV per Sc atom), simple cubic Po and solid Br₂.", "The relaxed crystal is itself among the listed phases, one built by analogy with a form of ScTeBr.", "No moments survive from a start with parallel spins.", "The band gap is indirect, from the zone-boundary point k = (0, 0, 0.5) to a point near k = (0.47, 0, 0). The least direct gap lies at Γ. Here k is in the reciprocal axes of the conventional cell."]}, "run_times": {"relaxation_and_ground_state": ["The learned potential PET-MAD, first guess at the structure, which DFT may not use (6 atoms): 17 s on 4 vCPUs (AMD EPYC).", "Our DFT code, r²SCAN+rVV10 single point, 3 runs (6 atoms): from 15 s (80 k-points) to 45 s (48 k-points, spin-polarised) on 4 vCPUs (Intel Xeon), summing to 91 s.", "Our DFT code, r²SCAN+rVV10 relaxation (6 atoms, 96 k-points, 15 steps): 4.6 min on 4 vCPUs (Intel Xeon).", "Our DFT code, r²SCAN+rVV10 relaxation (6 atoms, 210 k-points, 6 steps): 57 s on 16 vCPUs (Intel Xeon).", "Our DFT code, r²SCAN+rVV10 single point with band energies (6 atoms, 120 k-points, bands at 139 k-points): 5 s on 16 vCPUs (AMD EPYC).", "Our DFT code, r²SCAN+rVV10 single point with band energies, 2 runs (6 atoms, 120 k-points): 15 s (bands at 7 k-points) and 30 s (bands at 19 k-points) on 4 vCPUs (Intel Xeon).", "Our DFT code, r²SCAN+rVV10+SOC single point with band energies, 2 runs (6 atoms, 80 k-points): 19 s (bands at 14 k-points) and 56 s (with a search for the band edges over many further k-points) on 16 vCPUs (AMD EPYC).", "Together these used 65 vCPU-minutes."]}}